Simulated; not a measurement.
{"formula": "Ta2WMo", "space_group": "Fm-3m", "property": "Bader charges", "method": {"name": "r²SCAN, with Bader's analysis of the density", "program": "our DFT code", "known_error": "In our tests on over 100 crystals, our DFT code's and VASP's mean charges of an element differed by 0.01 e in the median, and by about 0.3 e at most, in perchlorates, where our DFT code's match a calculation with all the electrons."}, "notes": ["A Bader charge is not an oxidation state: in a salt it's usually smaller, and in an alloy it also counts how the atoms share the space.", "Our own script averages the atoms' charges, and gives any maximum of the density on a bond between two like atoms of a non-metal or metalloid to those atoms.", "Electrons between the atoms, as in an electride, count as an atom's unless the density has a maximum there.", "The values leave out spin–orbit coupling."], "values": {"mean_charges_e": {"Ta": 0.63, "W": -0.87, "Mo": -0.4}, "mean_basin_volumes_Å3": {"Ta": 15.1, "W": 19.5, "Mo": 17.2}}, "structure": {"cell": {"a": 6.443}, "sites": [["Ta", "8c", 0.25, 0.25, 0.25], ["W", "4a", 0, 0, 0], ["Mo", "4b", 0.5, 0.5, 0.5]], "relaxed_in": "r²SCAN", "starting_structure": "a calculated one from the Alexandria database"}, "ground_state": {"method": "r²SCAN", "program": "our DFT code", "energy_above_hull_meV_per_atom": 11, "magnetic_order": "none"}, "run_times": {"this_property": ["Our DFT code, r²SCAN single point with Bader charges (4 atoms, 15×15×15 k-mesh): 25 s on 4 vCPUs (Intel Xeon)."]}}